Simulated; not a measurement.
{"formula": "NaSbP2S6", "space_group": "P2_1", "property": "band gap", "method": {"name": "HSE06, without phonons or spin–orbit coupling, but for the values that name the coupling", "program": "dft", "known_error": "In our tests on 150 semiconductors to which it gave 1 to 4 eV, HSE06 missed the measured gap by 0.3 eV on average, and was up to about 1 eV too narrow in ionic ones."}, "notes": ["HSE06's band edges were sought on its k-mesh, at points where the ground state's bands lie at or near their edges, and where its own levels pointed to a narrower gap. So a place that symmetry doesn't fix is usually taken from those bands, and is only rough.", "The change that spin–orbit coupling makes to the gap is from HSE06 made self-consistent with it.", "In our tests on 16 gaps under 4 eV, HSE06 with the coupling was 0.2 eV narrower than measured on average, and it can be 1 eV narrower in an ionic crystal.", "Coordinates of k are in the reciprocal axes of the conventional cell."], "caution": "The crystal's structure or ground state is in some doubt; see the notes after the results.", "structure": {"cell": {"a": 6.549, "b": 7.71, "c": 9.41, "beta": 92.62}, "sites": [["Na", "2a", 0.1883, 0, 0.0081], ["Sb", "2a", 0.3212, 0.7017, 0.4801], ["P", "2a", 0.1911, 0.2905, 0.3151], ["P", "2a", 0.3149, 0.5007, 0.1788], ["S", "2a", 0.0685, 0.7016, 0.7748], ["S", "2a", 0.1027, 0.6887, 0.1935], ["S", "2a", 0.159, 0.4057, 0.5131], ["S", "2a", 0.3765, 0.3974, -0.0047], ["S", "2a", 0.4083, 0.0976, 0.3245], ["S", "2a", 0.4341, 0.0771, 0.6943]], "relaxed_in": "r²SCAN", "starting_structure": "a calculated one from the Materials Project"}, "values": {"band_gap_eV": 3.04, "gap_type": "indirect", "valence_top_at": "zone-boundary point k = (0.5, 0, 0)", "conduction_bottom_at": "near k = (0.11, 0, 0.11)", "least_direct_gap_eV": 3.1, "least_direct_gap_at": "near k = (0.43, 0, 0)", "band_gap_with_spin_orbit_eV": 2.91, "least_direct_gap_with_spin_orbit_eV": 3.0}, "ground_state": {"method": "r²SCAN", "program": "dft", "energy_above_hull_meV_per_atom": 5, "band_gap_eV": 2.46, "band_gap_with_spin_orbit_eV": 2.34, "magnetic_order": "none"}, "notes_on_the_results": {"notes": ["The remaining notes are on the crystal's structure and ground state.", "The crystal lies 5 meV per atom above another structure of this formula, one from the Materials Project in space group P2_1/c."]}, "run_times": {"this_property": ["HSE06 single point with band energies, 2 runs (20 atoms): 45 s (24 k-points, bands at 6 k-points) and 47 s (12 k-points, bands at 5 k-points) on 16 vCPUs (AMD EPYC).", "HSE06+SOC single point with band energies (20 atoms, 12 k-points, bands at 5 k-points): 3.0 min on 32 vCPUs (AMD EPYC).", "Together these used 2.0 vCPU-hours."]}}